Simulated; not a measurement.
{"formula": "CsSnS3", "space_group": "P-1", "property": "electric field gradients and quadrupole couplings", "method": {"name": "r²SCAN+rVV10", "program": "dft", "known_error": "In our tests on 74 crystals, 83 quadrupole couplings of various elements lay typically 10% from the measured ones, and within 25% four times in five, though small ones can be far off."}, "notes": ["The gradients are for atoms at rest. Vzz is the tensor's principal value of largest size. A coupling is the size of eQVzz/h, for the isotope's tabulated quadrupole moment Q (Stone, IAEA, INDC(NDS)-0833, 2021). A site's number counts its element's sites in the structure's order.", "Spin–orbit coupling is left out, which can move the gradients at and beside Sn. In our tests it moved some heavy elements' by next to nothing, and Bi's in Bi₂Se₃ by over half.", "The remaining notes are on the crystal's structure and ground state.", "The gap in r²SCAN+rVV10 is typically 20 to 30% too narrow, by our tests."], "caution": "Some of these results are doubtful; see the notes after them.", "values": {"sites": {"Cs": {"Vzz_1e21_V_per_m2": 5.47, "asymmetry": 0.24, "isotope": "133Cs", "quadrupole_coupling_size_MHz": 0.454, "highest_NQR_line_MHz": 0.097}, "Sn": {"Vzz_1e21_V_per_m2": -6.22, "asymmetry": 0.12}, "S1": {"Vzz_1e21_V_per_m2": 23.0, "asymmetry": 0.88, "Vzz_axis": "towards a neighbouring S", "isotope": "33S", "quadrupole_coupling_size_MHz": 38.6, "highest_NQR_line_MHz": 21.6}, "S2": {"Vzz_1e21_V_per_m2": 11.1, "asymmetry": 0.9, "Vzz_axis": "at 25° to its shortest bond (to Sn)", "isotope": "33S", "quadrupole_coupling_size_MHz": 18.7, "highest_NQR_line_MHz": 10.6}, "S3": {"Vzz_1e21_V_per_m2": -11.4, "asymmetry": 0.92, "Vzz_axis": "at 89° to its shortest bond (to Sn)", "isotope": "33S", "quadrupole_coupling_size_MHz": 19.1, "highest_NQR_line_MHz": 10.8}}}, "structure": {"cell": {"a": 6.794, "b": 7.002, "c": 7.706, "alpha": 94.4, "beta": 115.46, "gamma": 109.41}, "sites": [["Cs", "2i", 0.2342, 0.1845, 0.3703], ["Sn", "2i", 0.2242, 0.5166, 0.9259], ["S", "2i", 0.1695, 0.6109, 0.6066], ["S", "2i", 0.2217, 0.6971, 0.2066], ["S", "2i", 0.3386, 0.2235, 0.9463]], "relaxed_in": "r²SCAN+rVV10", "starting_structure": "a calculated one from the Materials Project"}, "ground_state": {"method": "r²SCAN+rVV10", "program": "dft", "energy_above_hull_meV_per_atom": 0, "magnetic_order": "none"}, "notes_on_the_results": {"notes": ["By Löwdin's projections, S1's p orbital along the axis of Vzz holds 1.05 electrons, and the two across it 1.65 each on average; S2's p orbital along the axis of Vzz holds 1.35 electrons, and the two across it 1.64 each on average; S3's p orbital along the axis of Vzz holds 1.76 electrons, and the two across it 1.45 each on average. These counts move charge from anions to cations, so they compare only between sites with like neighbours, and to about 0.03 electron. In our tests such counts followed large changes of a gradient, but not always those of about 10%.", "Where the asymmetry is near 1, Vzz's sign and axis say little."]}, "run_times": {"this_property": ["r²SCAN+rVV10 single point with electric field gradients (10 atoms, 150 k-points): 14 s on 16 vCPUs (AMD EPYC).", "r²SCAN+rVV10 single point (10 atoms, 150 k-points): 12 s on 16 vCPUs (AMD EPYC).", "Together these used 6.9 vCPU-minutes."]}}